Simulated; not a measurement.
{"formula": "Ag2CuAsO4", "space_group": "P1", "property": "point defect", "of": {"defect": "Si on As's site"}, "method": {"name": "HSE06 supercell at one k-point, with the atoms held where r²SCAN left them after a search in PBEsol, and corrected for its size", "program": "VASP 6.6.1, with our DFT code for the band gap and the permittivities, and pydefect 0.10.1 for the correction", "known_error": "Only two deep acceptors' levels were checked, which were 0.06 and 0.13 eV deeper than measured."}, "notes": ["Charges from +1 to −1 were calculated, in a supercell of 64 atoms whose images lie 10.1 Å apart. There, at one mean-value k-point, away from Γ, VASP relaxed eight defect structures with PBEsol, and then, with r²SCAN, the best at each charge that the defect held. A relaxation stops, often at its first step in the second functional, once it is predicted to gain under 4 meV more in the first or 8 meV in the second, and that gain is counted. One that runs out of steps may have up to 50 meV left. The size correction (after Kumagai and Oba) uses a static permittivity of 10.7 to 12.7 by axis.", "Only the nearest neighbours are listed, so longer bonds may be left out.", "The remaining notes are on the crystal's structure and ground state.", "r²SCAN binds monovalent Cu in oxides too weakly against divalent Cu and the metal, by about 0.1 eV for each Cu atom in our test against measurement. So it makes Cu₂O unstable against CuO and Cu, though the real one is stable.", "r²SCAN puts Cu's and Ag's filled d levels too high, so such a compound's gap is typically 0.8 to 1.5 eV too narrow, and can close."], "structure": {"cell": {"a": 4.998, "b": 5.058, "c": 5.294, "alpha": 63.7, "beta": 64.95, "gamma": 85.22}, "sites": [["Ag", "1a", 0, 0, 0], ["Ag", "1a", 0.1661, 0.7502, 0.5344], ["Cu", "1a", 0.3814, 0.6061, 0.9755], ["As", "1a", 0.7407, 0.3126, 0.4837], ["O", "1a", 0.0924, 0.2628, 0.2618], ["O", "1a", 0.5272, 0.9908, 0.6308], ["O", "1a", 0.6147, 0.5976, 0.2576], ["O", "1a", 0.753, 0.3794, 0.7667]], "relaxed_in": "r²SCAN", "starting_structure": "a calculated one from the Alexandria database"}, "values": {"host_band_gap_eV": 1.1, "stable_charges": [0, -1], "transition_levels": [{"charges": "0/-1", "above_valence_band_eV": 0.68, "below_conduction_band_eV": 0.41}]}, "ground_state": {"method": "r²SCAN", "program": "our DFT code", "energy_above_hull_meV_per_atom": 71, "magnetic_order": "none"}, "notes_on_the_results": {"notes": ["VASP then ran HSE06 on two of the defect's structures and on the perfect cell, with the atoms held. Those are the states that were stable in r²SCAN or might become so, and the hybrid hasn't tested any other charge. The valence-band top is the perfect cell's highest level, moved by r²SCAN's step from its k-point to the true top, and the gap of 1.1 eV is HSE06's by our DFT code.", "As the Fermi level rises through the gap, the defect's charge goes from 0 to −1. (0/−1) lies 0.68 eV above the valence-band top and 0.41 eV below the conduction-band bottom. No positive state was found to be stable in the gap.", "Counting from the valence-band top, the study from r²SCAN's energies, in the same gap, has (0/−1) at 0.99 eV. Not all of that study's levels are settled.", "At a charge of −1, it has 4 O at 1.63 to 1.66 Å, where As had 4 O at 1.69 to 1.72 Å. At a charge of 0, with one unpaired electron and 64% of the atoms' spin on three Cu, it has 4 O at 1.63 to 1.66 Å, where As had 4 O at 1.69 to 1.72 Å."]}, "run_times": {"this_property": ["Our DFT code, r²SCAN single point (8 atoms, 100 k-points): 7 s on 4 vCPUs (Intel Xeon 6975P-C).", "Our DFT code, HSE06 single point with band energies (8 atoms, 150 k-points, bands at 2 k-points): 2.1 min on 16 vCPUs (AMD EPYC).", "Our DFT code, r²SCAN single point with band energies (8 atoms, 180 k-points, bands at 4 k-points): 24 s on 4 vCPUs (Intel Xeon 6975P-C).", "Our DFT code, r²SCAN DFPT Γ-point phonons, permittivity and Born charges with their ground state (8 atoms, 216 k-points, further k-points of its own for the field's response): 1.9 min on 16 vCPUs (AMD EPYC).", "pydefect, finite-size charge corrections, 8 runs: 2 to 3 s each on 4 vCPUs (AMD EPYC), summing to 18 s.", "Its runs, timed or not, include those on the perfect crystal, and the semilocal search for the defect's structures."]}}